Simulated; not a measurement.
{"formula": "BaCoSn3", "space_group": "I4mm", "property": "orbital make-up of the electronic states", "method": {"name": "r²SCAN, with Löwdin's projections of the states", "program": "our DFT code", "known_error": "In our tests on 61 crystals, our DFT code and VASP agreed within 0.05 eV on a centre and 1 point on a share nine times in ten, but another choice of orbitals often changes a share by 10 to 60% of itself, and typically moves a centre by 0.1 eV, or by 0.3 for an early metal's d and 0.7 for a metal's p."}, "notes": ["Our DFT code projects the states on free atoms' orbitals, made orthogonal by Löwdin's method, and our own script averages over energy, so counts and shares are approximate.", "A shell's centre is the mean energy of the middle 80% of its filled states, over all its element's atoms, and its marks are the means around their 10% and 90% points. Its count includes its share of the bonds, so a formally empty shell has one too.", "Energies are from the Fermi level, and states are counted down to −12 eV, or −17 for Ba 5p, Sn 5s and Sn 5p. A shell may have gaps between its marks, so its centre is a mean and needn't be a level. Weight in a distant band can pull a mark far out, and the centre too.", "Densities of states are of both spins, and are converged to about 5%, except beside narrow peaks and in dips. Those at the Fermi level are averaged over about 0.1 eV, so beside a steep edge they take in its tail.", "The rest of the states lies in shells that aren't named, such as most elements' outer s, or in no orbital, as between the atoms. Most metals' empty p shells aren't projected on, so their neighbours' counts and shares take in part of that weight.", "The empty d shell of Ba is projected on for the shares, and not for the counts.", "The d shell of Ba is wide enough to take in part of the neighbours' states, so its weight at the Fermi level can be too high.", "These states are calculated without spin–orbit coupling, which would split Ba 5p and Sn 5p.", "The remaining notes are on the crystal's structure and ground state.", "r²SCAN puts the magnetic metals Cr, Fe and Co too low in energy beside many of their compounds, so one that has been made can seem unstable, most of all where that element is among its competing phases. r²SCAN puts grey tin, the reference for Sn, about 0.1 eV per atom too far below white tin, the metal (against the real difference in Mehl et al., arXiv:2010.07168). So a metal's formation energy can be about 0.1 eV too high for each Sn atom, as our fit to measured intermetallics also finds, with a wide scatter. That changes its energy above the hull only where elemental Sn is a competing phase."], "caution": "The crystal's structure or ground state is in some doubt; see the notes after the results.", "values": {"filled_shells": {"Ba 5p": {"electrons_per_atom": 5.9, "centre_eV": -13.53, "lower_mark_eV": -13.7, "upper_mark_eV": -12.5}, "Co 3d": {"electrons_per_atom": 8.1, "centre_eV": -1.35, "lower_mark_eV": -2.6, "upper_mark_eV": -0.4}, "Sn 5s": {"electrons_per_atom": 1.6, "centre_eV": -7.11, "lower_mark_eV": -9.4, "upper_mark_eV": -3.3}, "Sn 5p": {"electrons_per_atom": 2.9, "centre_eV": -2.62, "lower_mark_eV": -7.3, "upper_mark_eV": -0.6}}, "states_at_the_fermi_level_per_eV_per_atom": 0.43, "mean_states_per_eV_per_atom_in_ranges_from_the_fermi_level": {"−1.5 to 0 eV": 1.08, "−0.3 to 0 eV": 0.61, "0 to 0.3 eV": 0.43, "0 to 1.5 eV": 0.39}, "shares_at_the_fermi_level_percent": {"Co 3d": 45, "Sn 5p": 33, "Ba 5d": 10, "Sn 5s": 7, "the rest": 5}, "states_at_the_fermi_level_per_eV_per_atom_of_its_element": {"Ba 5d": 0.21, "Co 3d": 0.96, "Sn 5s": 0.05, "Sn 5p": 0.23}}, "structure": {"cell": {"a": 4.813, "c": 10.979}, "sites": [["Ba", "2a", 0, 0, 0], ["Co", "2a", 0, 0, 0.3383], ["Sn", "2a", 0, 0, 0.5657], ["Sn", "4b", 0, 0.5, 0.2518]], "relaxed_in": "r²SCAN", "starting_structure": "a calculated one from the Alexandria database"}, "ground_state": {"method": "r²SCAN", "program": "our DFT code", "energy_above_hull_meV_per_atom": 85, "magnetic_order": "antiferromagnetic"}, "notes_on_the_results": {"notes": ["Within 1.5 eV of the Fermi level the density of states, per eV and atom and averaged over about 0.1 eV, is highest (1.59) at −1.45 eV. It stays above half of that from −1.68 to −0.23 eV, which reaches beyond those 1.5 eV. Within 1.5 eV of the Fermi level it is lowest (0.23) at +1.10 eV.", "The remaining notes are on the crystal's structure and ground state.", "Only some starts reach its moments, and DFT often gives such a metal moments that the real one lacks, so this one's may not be real."]}, "run_times": {"this_property": ["Our DFT code, r²SCAN single point with density of states, 2 runs (10 atoms, 180 k-points, 1,440-point k-mesh for the density of states, spin-polarised): 75 to 88 s each on 16 vCPUs (AMD EPYC).", "Of these, the runs added for the analysis of the shells (methods run: r²SCAN) used 20 vCPU-minutes.", "Of these, the runs added for the analysis of the Fermi level (methods run: r²SCAN) used 23 vCPU-minutes.", "A calculation may also rest on runs that weren't added for it."]}}